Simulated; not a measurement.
{"formula": "HfZr2NbN", "space_group": "P4/mmm", "property": "Bader charges", "method": {"name": "r²SCAN, with Bader's analysis of the density", "program": "our DFT code", "known_error": "In our tests on over 100 crystals, our DFT code's and VASP's mean charges of an element differed by 0.01 e in the median, and by about 0.3 e at most, in perchlorates, where our DFT code's match a calculation with all the electrons."}, "notes": ["A Bader charge is not an oxidation state: in a salt it's usually smaller, and in an alloy it also counts how the atoms share the space.", "Our own script averages the atoms' charges, and gives any maximum of the density on a bond between two like atoms of a non-metal or metalloid to those atoms.", "Electrons between the atoms, as in an electride, count as an atom's unless the density has a maximum there.", "The values leave out spin–orbit coupling."], "structure": {"cell": {"a": 4.525, "c": 4.395}, "sites": [["Hf", "1a", 0, 0, 0], ["Zr", "2e", 0, 0.5, 0.5], ["Nb", "1c", 0.5, 0.5, 0], ["N", "1b", 0, 0, 0.5]], "relaxed_in": "r²SCAN", "starting_structure": "a calculated one from the Alexandria database"}, "values": {"mean_charges_e": {"Hf": 0.96, "Zr": 1.12, "Nb": -1.17, "N": -2.03}, "mean_basin_volumes_Å3": {"Hf": 17.6, "Zr": 16.4, "Nb": 27.8, "N": 11.9}}, "ground_state": {"method": "r²SCAN", "program": "our DFT code", "energy_above_hull_meV_per_atom": 76, "magnetic_order": "none"}, "run_times": {"this_property": ["Our DFT code, r²SCAN single point with Bader charges (5 atoms, 972 k-points): 21 s on 4 vCPUs (Intel Xeon)."]}}